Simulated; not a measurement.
{"formula": "Ba2YInSe5", "space_group": "Cmc2_1", "property": "relaxed structure and ground state", "method": {"name": "r²SCAN", "program": "dft", "in_general": "The crystal is relaxed with density functional theory in a plane-wave PAW code, using r²SCAN, a meta-GGA functional, with spin. DFT starts from a learned potential's guess (PET-MAD or PET-OMat) where that lies near the starting structure, and from the starting structure too where the guess goes far. A few collinear magnetic orders are tried wherever a moment survives, and the relaxation keeps the starting symmetry unless such an order lowers it. All this is at 0 K, for perfectly ordered crystals, without zero-point energy, spin–orbit coupling, a Hubbard U or long-range dispersion forces."}, "structure": {"cell": {"a": 4.286, "b": 19.016, "c": 13.435}, "sites": [["Ba", "4a", 0, 0.1174, 0], ["Ba", "4a", 0, 0.1321, 0.3664], ["Y", "4a", 0, 0.2106, 0.6618], ["In", "4a", 0, 0.4462, 0.2445], ["Se", "4a", 0, 0.0506, 0.632], ["Se", "4a", 0, 0.2909, 0.0225], ["Se", "4a", 0, 0.3126, 0.3101], ["Se", "4a", 0, 0.3552, 0.6801], ["Se", "4a", 0, 0.4956, 0.9136]], "relaxed_in": "r²SCAN", "starting_structure": "a measured one from the Crystallography Open Database", "before_relaxation": {"space_group": "Cmc2_1", "cell": {"a": 4.252, "b": 18.74, "c": 13.271}, "sites": [["Ba", "4a", 0, 0.1171, 0], ["Ba", "4a", 0, 0.1325, 0.3682], ["Y", "4a", 0, 0.211, 0.6635], ["In", "4a", 0, 0.4481, 0.2447], ["Se", "4a", 0, 0.0502, 0.6319], ["Se", "4a", 0, 0.291, 0.0235], ["Se", "4a", 0, 0.313, 0.3119], ["Se", "4a", 0, 0.357, 0.6816], ["Se", "4a", 0, 0.4951, 0.9156]]}}, "values": {"volume_Å3_per_atom": 30.42, "density_g_per_cm3": 5.3, "formation_energy_eV_per_atom": -1.93, "cohesive_energy_eV_per_atom": 4.51, "band_gap_eV": 1.64, "least_direct_gap_eV": 1.64, "magnetic_order": "none"}, "measured": ["Measured at 153 K: a = 4.252 Å, b = 18.740 Å and c = 13.271 Å (Yin et al., Inorganic Chemistry, 2012; COD 4329518). The relaxed volume is 3.5% larger. In the measured cell, the relaxed fractional coordinates put every atom within 0.04 Å of its measured place."], "notes_on_the_results": {"notes": ["Relaxed Ba₂YInSe₅: space group Cmc2_1, 18 atoms in the primitive cell, 30.42 Å³ per atom, 5.30 g/cm³", "Neighbours: Ba1 and Ba2 have 8 Se at 3.27 to 3.89 Å. Y has 6 Se at 2.76 to 3.07 Å [YSe₆ octahedron, uneven bonds, angles 84 to 98°]. In has 4 Se (1 at 2.53, 2 at 2.62 and 1 at 2.69 Å) [InSe₄, with angles of 97, 102, 110 and 121°]. Se1 has 2 In at 2.62 Å (110° apart), 1 Y at 3.07 Å and 2 Ba at 3.65 and 3.89 Å. Se2 has 2 Y at 2.85 Å (98° apart) and 3 Ba (1 at 3.31 and 2 at 3.34 Å). Se3 has 1 In at 2.69 Å, 2 Y at 2.96 Å and 3 Ba (1 at 3.52 and 2 at 3.59 Å). Se4 has 1 Y at 2.76 Å and 4 Ba (2 at 3.27 and 2 at 3.30 Å). Se5 has 1 In at 2.53 Å and 4 Ba (2 at 3.30 and 2 at 3.36 Å). The shortest Y–In distance is 3.84 Å.", "Formation energy: −1.930 eV per atom, from bcc Ba (space group Im-3m), hcp Y (space group P6_3/mmc, ferromagnetic in r²SCAN, unlike the real metal; the moments lower it by about 40 meV per atom), tetragonal In (space group I4/mmm) and trigonal Se (space group P3_121).", "Magnetism: no moments survive from a start with parallel spins.", "Band gap (r²SCAN): 1.64 eV, direct, at Γ."]}, "run_times": {"this_calculation": ["r²SCAN single point, 2 runs (18 atoms): 58 s (20 k-points, spin-polarised) and 58 s (80 k-points) on 4 vCPUs (AMD EPYC).", "r²SCAN relaxation (18 atoms, 20 k-points, 6 steps): 21 s on 16 vCPUs (AMD EPYC).", "r²SCAN single point with band energies (18 atoms, 20 k-points, bands at 54 k-points): 38 s on 16 vCPUs (AMD EPYC).", "r²SCAN single point with band energies (18 atoms, 20 k-points, bands at 5 k-points): 27 s on 4 vCPUs (AMD EPYC).", "Together these used 25 vCPU-minutes."]}}